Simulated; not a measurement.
{"material": "amorphous SiO₂/largely crystalline HfO₂ with an oxide layer of 50% Al and 50% Be, at 3.6×10¹⁴ cations/cm²", "family": "thinner and thicker dipole layers between amorphous silica and largely crystalline hafnia", "design": {"dopant": "Be", "codopant": "Al", "share": 50, "cations": 4}, "added_cations_1e14_per_cm2": {"Al": 1.81, "Be": 1.81}, "method": "Learned potentials made this structure. NEP89 quenched the two films, and PET-MAD relaxed them, and then, with every mass set to 25 u, melted the middle of the stack at 5000 K, held it at 3200 K for 4.5 ps, cooled it to 1400 K in 9 ps and then to 100 K, and relaxed it. r²SCAN at 500 eV (PAW, Γ point, dipole correction) then relaxed it for up to 12 steps, towards 0.12 eV/Å. Atoms tagged 0 stayed where the potentials put them, and those tagged 2 moved as one body. The undoped stacks' and crystalline oxides' values were calculated beforehand in the DFT code, with the same PAW files. A threshold shift is the vacuum step of a blank, which is the same stack with a layer of HfO₂, less this stack's. The blank's layer has as many cations as this one. What HSE06 adds to the blank is taken from a blank with eight. No cell was tested for whether bonds still join the silica to the hafnia.", "check_against_measurements": "At this dose the method failed its check. With La, Al and Y, mean shifts from the blank were 0.165 V off, where predicting no shift gives 0.166, though the three came out in the measured order. From the stack with no layer, which wasn't the check's zero, they were 0.05 V off. The measured values were interpolated or scaled from other doses, and the other elements and quantities are unchecked at this one. Measured with Al alone, in other stacks: +40 mV for each 10¹⁴/cm² (Suarez-Segovia et al., IEEE Electron Device Letters), and +0.12 V for 0.56 nm of its oxide (Zheng et al., IEEE Transactions on Electron Devices, 2022). No measured shift was compared for Be.", "limits": "There is no silicon channel, gate metal or fixed charge, and the layer was put at the interface by hand. The potentials have no explicit long-range electrostatics. PET-MAD's energies favour large dipoles more than r²SCAN's do, so it probably exaggerates differences between layers. The slab's free faces can set its gap. The melt's height is fixed by an assumed volume for each oxide, which the added thickness mostly repeats.", "note": "This is one small glass. Its step scatters from glass to glass by 0.6 to 1.2 V, depending on the layer, so only the mean of many is a prediction. A state's shares are as the DFT code divides it among the atoms, and another division would give other shares.", "zero_of_the_shifts": "The blank only adds HfO₂ to HfO₂, which should shift nothing, yet its vacuum step lies 0.21 ± 0.05 V from that of the stack with no layer, for an unknown cause. So the zero of these shifts is unsure by about that much, and those from the blank were mostly more negative than the measured ones.", "threshold_shift_of_all_cells_V": {"mean": 0.135, "standard_error": 0.071, "cells": 126, "mean_from_the_stack_with_no_layer": 0.341}, "r2SCAN": {"vacuum_step_hafnia_less_silica_eV": -1.704, "slab_gap_eV": 4.101, "highest_filled_state_shares": {"O": 0.95, "Si": 0.03, "Hf": 0.01, "Be": 0.01, "Al": 0.0}, "lowest_empty_state_shares": {"O": 0.4, "Si": 0.0, "Hf": 0.6, "Be": 0.0, "Al": 0.0}, "threshold_shift_V": 0.33, "largest_force_left_eV_per_angstrom": 0.101, "dopants": {"Al": {"effective_coordination_number": 3.9, "oxygen_bond_angstrom": 1.772, "share_of_its_oxygens_on_Si": 0.33, "share_of_its_oxygens_on_Hf": 0.5}, "Be": {"effective_coordination_number": 2.92, "oxygen_bond_angstrom": 1.559, "share_of_its_oxygens_on_Si": 0.17, "share_of_its_oxygens_on_Hf": 0.67}}, "Si_O_Si_bridges": 44, "oxygens_on_one_Si": 8, "O_O_bonds": 0}, "structure_from_the_learned_potentials": {"cell_angstrom": [10.5, 10.5, 27.0], "elements": "O O O O Si O Si O O O O O Si O O Si Si Si O Si Si O O O Si O Si O O Si O O O Si O O O O O Si Si O O Si O O O O O Si Si O O O O O O Si Si O Si O O O Si Si O O Si O O Si O Hf Hf O O O O O O O O O O O O Hf O O Hf Hf O O O Hf Hf O O Hf O Hf Hf O Hf Hf Hf Hf O O Hf O Hf O O O O O O O O O O Hf O O O O Hf Hf Hf Hf O O O O Hf O Hf O O Hf O O Be Al Al O O O Be O O", "tags": "010011110010000101000110111100010010000011101100100010111111000110101101212112222211122112221222111211121121112222121111211121222112122222212111111111111", "positions_angstrom": [[7.958, 3.794, 7.524], [6.057, 8.669, 10.026], [5.118, 6.359, 5.224], [9.864, 5.05, 5.973], [2.876, 9.739, 9.415], [0.83, 2.826, 9.689], [3.206, 4.723, 10.766], [6.931, 10.155, 12.03], [9.252, 0.925, 7.676], [0.346, 1.408, 5.543], [4.726, 4.574, 11.337], [6.62, 9.999, 7.538], [1.799, 3.466, 8.487], [5.679, 4.941, 7.313], [5.818, 0.955, 5.365], [10.335, 7.634, 13.147], [1.825, 1.175, 6.22], [1.787, 7.493, 10.942], [1.164, 7.209, 6.431], [4.845, 2.131, 5.916], [5.746, 4.946, 5.68], [6.455, 3.795, 9.559], [6.287, 2.339, 11.578], [1.703, 10.051, 6.226], [1.612, 3.796, 13.34], [4.735, 8.97, 12.583], [7.989, 6.368, 11.78], [7.317, 4.87, 11.803], [5.318, 7.782, 7.554], [0.31, 5.913, 7.005], [3.46, 8.271, 5.879], [2.234, 4.167, 11.908], [8.858, 8.914, 8.705], [5.643, 9.071, 8.487], [2.689, 8.831, 10.753], [2.117, 8.838, 8.304], [7.311, 4.863, 5.216], [4.976, 3.59, 5.164], [1.847, 2.175, 7.508], [2.095, 8.552, 6.706], [9.518, 7.514, 9.299], [2.318, 0.701, 9.699], [7.727, 0.748, 9.815], [9.296, 1.217, 6.046], [0.063, 8.036, 14.709], [3.123, 3.935, 9.33], [4.357, 10.012, 8.805], [9.771, 6.56, 8.03], [8.476, 6.753, 10.282], [6.4, 3.652, 7.997], [5.002, 7.804, 5.954], [8.697, 2.614, 5.47], [0.43, 7.629, 10.07], [8.28, 0.032, 5.497], [10.278, 0.302, 9.923], [8.58, 1.441, 12.334], [4.23, 8.445, 15.438], [8.997, 0.051, 9.003], [7.356, 1.133, 11.34], [9.23, 6.439, 12.839], [6.719, 10.214, 5.901], [3.318, 1.574, 5.642], [5.481, 2.404, 7.426], [0.066, 5.927, 16.319], [0.966, 1.327, 10.377], [8.514, 4.124, 6.028], [0.004, 3.587, 13.238], [6.064, 8.851, 5.276], [6.184, 3.917, 11.119], [6.824, 7.443, 12.174], [1.253, 4.799, 7.738], [6.034, 8.765, 11.666], [6.401, 2.441, 20.012], [6.248, 0.853, 16.136], [7.866, 2.439, 21.405], [9.681, 8.941, 12.45], [5.142, 5.867, 15.993], [1.148, 5.942, 20.016], [1.148, 9.446, 20.012], [1.151, 2.445, 20.022], [9.124, 9.455, 19.814], [3.912, 7.695, 21.771], [4.59, 0.686, 17.986], [1.069, 1.218, 11.946], [6.045, 9.476, 16.868], [6.718, 4.187, 21.834], [3.875, 9.456, 19.816], [0.834, 7.945, 16.55], [2.365, 2.526, 13.977], [3.91, 4.193, 21.782], [5.288, 7.69, 20.306], [7.871, 5.938, 21.404], [2.755, 6.262, 10.512], [1.473, 7.694, 21.824], [9.126, 2.442, 19.823], [5.282, 0.692, 20.304], [6.564, 4.403, 16.277], [1.945, 9.694, 17.028], [4.503, 0.501, 14.912], [0.032, 0.695, 20.307], [2.351, 1.708, 16.576], [6.244, 7.797, 15.838], [3.97, 9.246, 17.468], [6.724, 7.69, 21.83], [3.951, 5.901, 17.658], [9.069, 2.576, 14.088], [7.871, 9.443, 21.401], [3.906, 2.602, 17.705], [0.128, 0.952, 18.094], [10.177, 0.654, 14.185], [2.62, 5.942, 21.401], [6.398, 9.441, 20.016], [2.619, 2.443, 21.41], [9.158, 4.194, 21.778], [2.528, 7.196, 17.207], [1.466, 0.692, 21.833], [1.803, 4.889, 14.542], [5.291, 2.715, 16.218], [10.157, 7.675, 18.108], [10.426, 4.165, 18.188], [9.158, 0.691, 21.779], [7.562, 6.444, 16.633], [5.14, 4.24, 18.201], [9.136, 5.843, 17.745], [6.715, 0.692, 21.83], [7.421, 8.73, 14.605], [3.908, 0.695, 21.778], [1.47, 4.196, 21.836], [0.036, 7.695, 20.302], [9.178, 2.366, 17.747], [8.547, 10.085, 13.604], [0.034, 4.191, 20.31], [10.056, 2.842, 15.92], [9.125, 5.944, 19.818], [9.162, 7.696, 21.772], [3.878, 5.94, 19.818], [2.619, 9.446, 21.4], [3.875, 2.447, 19.824], [5.283, 4.188, 20.309], [7.555, 1.364, 17.504], [6.399, 5.938, 20.019], [1.034, 4.212, 16.231], [4.998, 7.615, 18.143], [7.6, 1.068, 14.736], [1.37, 0.624, 17.271], [2.883, 1.221, 14.898], [3.907, 9.503, 14.029], [1.293, 7.308, 12.481], [7.643, 3.853, 14.759], [2.679, 4.261, 17.4], [0.98, 0.484, 13.26], [7.95, 4.116, 17.673], [2.274, 10.289, 13.989]]}, "structure_after_r2SCAN": {"cell_angstrom": [10.5, 10.5, 27.0], "elements": "O O O O Si O Si O O O O O Si O O Si Si Si O Si Si O O O Si O Si O O Si O O O Si O O O O O Si Si O O Si O O O O O Si Si O O O O O O Si Si O Si O O O Si Si O O Si O O Si O Hf Hf O O O O O O O O O O O O Hf O O Hf Hf O O O Hf Hf O O Hf O Hf Hf O Hf Hf Hf Hf O O Hf O Hf O O O O O O O O O O Hf O O O O Hf Hf Hf Hf O O O O Hf O Hf O O Hf O O Be Al Al O O O Be O O", "tags": "010011110010000101000110111100010010000011101100100010111111000110101101212112222211122112221222111211121121112222121111211121222112122222212111111111111", "positions_angstrom": [[7.958, 3.794, 7.524], [6.097, 8.672, 10.009], [5.118, 6.359, 5.224], [9.864, 5.05, 5.973], [2.877, 9.746, 9.406], [0.833, 2.833, 9.682], [3.281, 4.755, 10.678], [7.028, 10.148, 12.004], [9.252, 0.925, 7.676], [0.346, 1.408, 5.543], [4.776, 4.576, 11.301], [6.62, 9.999, 7.538], [1.799, 3.466, 8.487], [5.679, 4.941, 7.313], [5.818, 0.955, 5.365], [10.407, 7.616, 13.075], [1.825, 1.175, 6.22], [1.834, 7.479, 10.879], [1.164, 7.209, 6.431], [4.845, 2.131, 5.916], [5.746, 4.946, 5.68], [6.482, 3.752, 9.557], [6.348, 2.333, 11.604], [1.703, 10.051, 6.226], [1.701, 3.865, 13.231], [4.801, 9.013, 12.525], [8.03, 6.364, 11.767], [7.367, 4.864, 11.781], [5.318, 7.782, 7.554], [0.31, 5.913, 7.005], [3.46, 8.271, 5.879], [2.272, 4.209, 11.785], [8.858, 8.914, 8.705], [5.643, 9.071, 8.487], [2.689, 8.854, 10.751], [2.117, 8.838, 8.304], [7.311, 4.863, 5.216], [4.976, 3.59, 5.164], [1.847, 2.175, 7.508], [2.095, 8.552, 6.706], [9.535, 7.52, 9.291], [2.33, 0.714, 9.66], [7.741, 0.755, 9.791], [9.296, 1.217, 6.046], [0.169, 8.082, 14.617], [3.157, 3.931, 9.273], [4.357, 10.012, 8.805], [9.771, 6.56, 8.03], [8.504, 6.758, 10.276], [6.4, 3.652, 7.997], [5.002, 7.804, 5.954], [8.697, 2.614, 5.47], [0.468, 7.609, 10.025], [8.28, 0.032, 5.497], [10.298, 0.298, 9.911], [8.702, 1.448, 12.244], [4.38, 8.492, 15.36], [9.01, 0.048, 8.996], [7.424, 1.138, 11.324], [9.276, 6.436, 12.822], [6.719, 10.214, 5.901], [3.318, 1.574, 5.642], [5.481, 2.404, 7.426], [0.309, 5.99, 16.224], [0.984, 1.33, 10.352], [8.514, 4.124, 6.028], [0.1, 3.632, 13.138], [6.064, 8.851, 5.276], [6.231, 3.904, 11.114], [6.865, 7.438, 12.164], [1.253, 4.799, 7.738], [6.109, 8.773, 11.64], [6.633, 2.532, 19.879], [6.398, 0.934, 16.013], [8.098, 2.529, 21.271], [9.775, 8.919, 12.343], [5.324, 5.935, 15.883], [1.38, 6.032, 19.882], [1.38, 9.536, 19.878], [1.382, 2.535, 19.888], [9.356, 9.545, 19.681], [4.144, 7.786, 21.637], [4.752, 0.784, 17.859], [1.134, 1.236, 11.915], [6.196, 9.58, 16.757], [6.95, 4.277, 21.701], [4.107, 9.546, 19.682], [1.04, 8.024, 16.432], [2.479, 2.622, 13.901], [4.142, 4.284, 21.648], [5.52, 7.78, 20.172], [8.102, 6.029, 21.27], [2.852, 6.299, 10.413], [1.705, 7.785, 21.69], [9.358, 2.533, 19.689], [5.514, 0.782, 20.171], [6.753, 4.48, 16.207], [2.122, 9.8, 16.883], [4.613, 0.555, 14.848], [0.264, 0.785, 20.173], [2.494, 1.826, 16.467], [6.397, 7.848, 15.798], [4.145, 9.332, 17.36], [6.955, 7.78, 21.697], [4.137, 5.997, 17.537], [9.199, 2.589, 13.992], [8.102, 9.534, 21.267], [4.091, 2.697, 17.575], [0.316, 1.033, 17.981], [10.293, 0.653, 14.143], [2.852, 6.032, 21.267], [6.629, 9.531, 19.882], [2.851, 2.533, 21.276], [9.39, 4.284, 21.644], [2.728, 7.337, 17.188], [1.698, 0.782, 21.7], [1.909, 4.986, 14.402], [5.455, 2.798, 16.099], [10.377, 7.764, 17.981], [10.647, 4.232, 18.055], [9.389, 0.781, 21.646], [7.758, 6.504, 16.538], [5.347, 4.329, 18.075], [9.358, 5.924, 17.614], [6.947, 0.782, 21.696], [7.578, 8.746, 14.552], [4.14, 0.785, 21.644], [1.702, 4.286, 21.702], [0.267, 7.785, 20.169], [9.358, 2.444, 17.624], [8.688, 10.073, 13.531], [0.266, 4.282, 20.176], [10.223, 2.884, 15.803], [9.357, 6.035, 19.685], [9.394, 7.786, 21.638], [4.11, 6.03, 19.685], [2.851, 9.537, 21.266], [4.107, 2.537, 19.69], [5.514, 4.278, 20.176], [7.719, 1.473, 17.357], [6.631, 6.028, 19.885], [1.227, 4.238, 16.095], [5.242, 7.692, 17.996], [7.718, 1.087, 14.597], [1.532, 0.714, 17.125], [3.011, 1.301, 14.794], [4.017, 9.554, 13.975], [1.348, 7.234, 12.41], [7.8, 3.861, 14.699], [2.888, 4.366, 17.234], [1.085, 0.492, 13.217], [8.167, 4.201, 17.576], [2.395, 10.352, 13.922]]}, "run_times": ["melt and quench of 2 cells with the learned potential PET-MAD, 64 runs (153 atoms): 2,022 to 5,559 s each on 4 vCPUs (AMD EPYC, Intel Xeon).", "r²SCAN relaxation, 128 runs (153 atoms): 87 to 717 s each on 16 vCPUs (AMD EPYC, Intel Xeon).", "HSE06 single point, 4 runs (153 atoms): 352 to 826 s each on 16 vCPUs (AMD EPYC, Intel Xeon)."]}